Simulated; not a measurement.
{"formula": "MnOSe", "space_group": "Pnma", "property": "refractive index and optical absorption", "method": {"name": "r²SCAN+rVV10 by independent particles, moved to HSE06's gap, without excitons, local fields, phonons or spin–orbit coupling", "program": "dft", "known_error": "We have no test on magnets, and in our tests on 54 other crystals with direct gaps over 1.2 eV, it missed the refractive index measured below the gap by 3% on average."}, "notes": ["In a magnet one shift for all transitions is crude, and those within an ion's own shell, which colour many such crystals, are missing. Its magnetic order, with its orbitals, has less symmetry than the given structure, and so adds to any difference between polarisations. Domains, or warmth, would average that part out. Local fields would lower the index and the absorption most for light polarised perpendicular to its layers. In our tests on four layered semiconductors, that index less the one within the layers was 0.2 to 0.6 too high, so a large birefringence may be half the real one, and a small one many times too small or of the wrong sign.", "HSE06 can hold up moments and open a false gap in a compound that is really a metal, as many with one d electron or a mixed valence are.", "The onsets share the error of HSE06's gap. In our tests on 44 magnetic insulators of 3d metals, HSE06 missed the measured gap, mostly an edge of absorption, by 0.7 eV on average, and was usually too wide.", "The remaining notes are on the crystal's structure and ground state.", "Without a U, the gap in r²SCAN+rVV10 of a compound with moments on an open d shell can be several times too narrow.", "r²SCAN+rVV10 can choose the wrong magnetic order, or give one to a crystal that really has none."], "caution": "Some of these results are doubtful; see the notes after them.", "structure": {"cell": {"a": 5.494, "b": 3.168, "c": 10.77}, "sites": [["Mn", "4c", 0.2161, 0.25, 0.0003], ["O", "4c", 0.4161, 0.25, 0.5848], ["Se", "4c", 0.0784, 0.25, 0.3641]], "relaxed_in": "r²SCAN+rVV10", "starting_structure": "a calculated one from the Alexandria database"}, "values": {"refractive_index_at_long_wavelengths": 3.39, "electronic_permittivity": 11.5, "refractive_index_at_589_nm": 4.52, "refractive_index_at_589_nm_by_polarisation": {"along a": 4.17, "along b": 5.65, "along c": 3.52}, "birefringence_at_long_wavelengths": 0.926, "birefringence_at_589_nm": 2.142, "abbe_number": null, "onset_of_direct_absorption_at_1_per_μm_eV": 1.58, "onset_above_band_gap_eV": 1.09, "onset_of_direct_absorption_at_10_per_μm_eV": 1.83, "direct_absorption_at_589_nm_per_μm": 34, "efficiency_of_an_ideal_solar_cell_0.5_μm_thick_by_direct_absorption_percent": 5.2}, "ground_state": {"method": "r²SCAN+rVV10", "program": "dft", "energy_above_hull_meV_per_atom": 141, "magnetic_order": "antiferromagnetic"}, "notes_on_the_results": {"notes": ["Every transition is moved up by 0.45 eV, which makes the least direct gap 1.16 eV, as in HSE06. The band gap in HSE06 is 0.48 eV, and without phonons nothing is absorbed between the two.", "The transition across r²SCAN+rVV10's least direct gap is forbidden or nearly so: its Kane energy 2|p|²/m is under 0.01 eV. The first transition at that point whose mean Kane energy is 1 eV or more lies 0.68 eV higher.", "Direct absorption that is under 1 per μm, but can still matter in a thick piece, begins at the least direct gap of 1.16 eV.", "Some polarisation reaches 1 per μm at 1.56 eV, and at 1.75 eV all of them do, a spread of 0.19 eV. By axis, it is first reached at 1.70 eV along a, 1.56 eV along b and 1.67 eV along c.", "Up to 8 eV, the mean ε₂, smoothed, has peaks of 15 at 2.2 eV and 15 at 3.0 eV.", "Light of 589 nm lies above the direct gap, so the index there is the real part of a complex one, which we haven't tested and which can change fast with the wavelength. The mean index doesn't rise from 656 nm to 486, where it is 4.70 and 3.47, so it has no Abbe number.", "Sunlight (AM1.5G) offers 66.8 mA/cm² above the band gap of 0.48 eV, of which a film 500 nm thick on a mirror, with no reflection at its front, absorbs 27.9 by direct transitions. With only the radiative loss of a perfect absorber with that gap, a film's efficiency would be 5.2%. With so indirect a gap a real film also absorbs with a phonon's help, as silicon does, and could be far more efficient.", "The order of its spins splits polarisations that the given structure makes alike, so the spread of the onsets is unsure, and the birefringence may owe something to that order.", "The remaining notes are on the crystal's structure and ground state.", "In its magnetic order, a distortion strains the crystal by up to 0.3%, which is averaged out in the structure that is given."]}, "run_times": {"this_property": ["HSE06 single point with band energies (24 atoms, 24 k-points, bands at 3 k-points, spin-polarised): 2.0 min on 16 vCPUs (AMD EPYC).", "PBEsol+U single point, 6 runs (24 atoms, 15 k-points, spin-polarised): 13 to 23 s each on 4 vCPUs (AMD EPYC), summing to 1.7 min.", "PBEsol+U search for the lowest filling of the orbitals (24 atoms, 15 k-points, spin-polarised, light settings): 53 s on 4 vCPUs (AMD EPYC).", "HSE06 single point with band energies (24 atoms, 24 k-points, bands at 3 k-points, spin-polarised): 10 min on 16 vCPUs (AMD EPYC).", "r²SCAN+rVV10 single point with independent-particle optics, 2 runs (24 atoms, 108 k-points, spin-polarised): 91 s (1 k-point for the optics, 72 empty bands) and 63 min (118 empty bands) on 16 vCPUs (AMD EPYC).", "Together these used 21 vCPU-hours."]}}